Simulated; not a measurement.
{"formula": "Zn2Fe3VO8", "space_group": "C2/m", "property": "phonon spectrum", "method": {"name": "harmonic phonons by finite displacements in r²SCAN+U", "program": "The DFT code for the forces and phonopy 4.13 for the interpolation, with our own scripts for the force constants and sums", "known_error": "In our tests of r²SCAN on magnetic insulators, mostly with a U, the highest optical frequency at Γ, without any longitudinal shift, was typically 1% from the measured one and at worst 35% (17 crystals), and the entropy, which lacks the spins' part, up to 22% too low (4)."}, "notes": ["The force constants are from frozen waves at 6 distinct wavevectors, on a superlattice that is at least 11 Å across.", "Its magnetic state has less symmetry than its space group, as has any distortion that comes with it, which can split modes, and where it makes two kinds of one named point, the softer is listed.", "The LO–TO splitting is from Born charges and ε∞ found by perturbation theory with PBEsol+U, on the crystal as relaxed in PBEsol+U, with a U of 3.5 eV on Fe and 2.4 eV on V, so the longitudinal modes and the highest frequency are less sure than the rest.", "The sums over the modes are given whether or not the crystal survives to each temperature, and leave out anharmonicity, thermal expansion and the spins' part.", "An instability between the calculated wavevectors could be missed, as could a weak one to a uniform strain.", "The Debye temperature is that of a Debye spectrum with the same mean frequency, and can lie far from the usual one, which rests on the sound waves.", "The dispersion's lines are in the reciprocal axes of the conventional cell, and run from Γ up to the wave that doubles the primitive cell. A point with * is interpolated, which is least sure for the lowest branches, and can make a real mode imaginary. At ζ = 0 the longitudinal modes have their shift for that direction.", "Wavevectors q are in the reciprocal axes of the conventional cell.", "The remaining notes are on the crystal's structure and ground state.", "In our tests on oxides, the gap in r²SCAN with a U missed measured ones by 0.5 eV on average, and was about as often too wide as too narrow.", "r²SCAN+U can choose the wrong magnetic order, or give one to a crystal that really has none.", "With a U, an order of the d orbitals can distort a crystal far more than it really does."], "caution": "Some of these results are doubtful; see the notes after them.", "values": {"has_imaginary_modes": false, "highest_frequency_cm-1": 666, "optical_frequencies_at_gamma_cm-1": [123, 138, 146, 150, 161, 173, 175, 176, 179, 216, 230, 303, 315, 327, 328, 335, 338, 345, 355, 357, 361, 367, 372, 393, 404, 424, 434, 459, 459, 480, 480, 534, 540, 554, 561, 574, 577, 638, 666], "frequencies_at_zone_boundary_cm-1": {"q = (1, 0, 1/2)": [91, 96, 116, 119, 128, 129, 156, 158, 165, 189, 192, 236, 253, 261, 276, 284, 304, 332, 338, 341, 342, 346, 360, 370, 371, 385, 396, 401, 447, 457, 488, 492, 501, 519, 526, 542, 545, 559, 590, 616, 627, 642], "q = (0, 0, 1/2)": [92, 95, 119, 121, 133, 141, 152, 171, 189, 198, 222, 233, 243, 251, 276, 290, 299, 328, 341, 343, 354, 356, 366, 372, 378, 392, 406, 415, 446, 452, 458, 484, 491, 523, 534, 538, 540, 552, 595, 611, 645, 663], "q = (1/2, 1/2, 0)": [93, 94, 111, 123, 138, 144, 156, 167, 181, 199, 218, 228, 242, 243, 266, 295, 310, 314, 333, 340, 346, 357, 367, 381, 385, 398, 404, 413, 450, 454, 465, 486, 490, 513, 529, 546, 547, 555, 589, 605, 639, 658], "q = (1, 0, 0)": [106, 111, 114, 123, 131, 160, 165, 167, 169, 189, 216, 225, 240, 259, 269, 269, 321, 335, 336, 337, 345, 352, 368, 370, 373, 391, 421, 426, 434, 440, 506, 511, 515, 522, 524, 524, 534, 538, 600, 612, 622, 627], "q = (1/2, 1/2, 1/2)": [110, 117, 119, 130, 156, 161, 163, 167, 176, 207, 233, 234, 238, 257, 266, 276, 299, 321, 325, 337, 342, 360, 368, 372, 384, 417, 418, 422, 437, 441, 499, 509, 516, 526, 526, 532, 536, 543, 605, 610, 618, 622]}, "dispersion_cm-1": {"(ζ, 0, 0)": {"ζ = 0": [0, 0, 0, 123, 138, 146, 150, 164, 175, 176, 176, 179, 216, 237, 303, 326, 327, 330, 335, 341, 345, 357, 358, 361, 367, 384, 404, 412, 434, 459, 459, 479, 480, 502, 537, 540, 561, 574, 577, 594, 639, 666], "ζ = 1/2*": [71, 72, 124, 130, 135, 138, 158, 158, 172, 176, 179, 200, 212, 257, 289, 311, 326, 333, 334, 343, 345, 354, 363, 371, 380, 391, 395, 407, 442, 466, 469, 476, 497, 508, 530, 534, 553, 567, 585, 598, 629, 658], "ζ = 1": [106, 111, 114, 123, 131, 160, 165, 167, 169, 189, 216, 225, 240, 259, 269, 269, 321, 335, 336, 337, 345, 352, 368, 370, 373, 391, 421, 426, 434, 440, 506, 511, 515, 522, 524, 524, 534, 538, 600, 612, 622, 627]}, "(0, ζ, 0)": {"ζ = 0": [0, 0, 0, 123, 138, 145, 150, 161, 173, 175, 176, 179, 219, 230, 315, 324, 327, 328, 335, 338, 345, 355, 360, 367, 373, 391, 393, 424, 434, 459, 459, 478, 480, 485, 534, 554, 561, 574, 577, 616, 638, 666], "ζ = 1/2*": [86, 106, 121, 136, 142, 150, 156, 172, 176, 193, 201, 210, 230, 257, 279, 301, 303, 324, 335, 341, 344, 356, 374, 376, 377, 396, 411, 417, 445, 452, 458, 495, 500, 512, 521, 540, 556, 561, 578, 623, 625, 654], "ζ = 1": [106, 111, 114, 123, 131, 160, 165, 167, 169, 189, 216, 225, 240, 259, 269, 269, 321, 335, 336, 337, 345, 352, 368, 370, 373, 391, 421, 426, 434, 440, 506, 511, 515, 522, 524, 524, 534, 538, 600, 612, 622, 627]}, "(0, 0, ζ)": {"ζ = 0": [0, 0, 0, 123, 138, 146, 150, 161, 173, 175, 176, 179, 216, 231, 303, 326, 327, 328, 335, 345, 348, 357, 361, 365, 367, 393, 404, 424, 434, 459, 459, 473, 480, 492, 535, 540, 561, 574, 577, 625, 638, 666], "ζ = 1/4*": [57, 61, 126, 128, 136, 141, 149, 167, 174, 175, 188, 193, 229, 239, 297, 313, 329, 331, 339, 340, 347, 357, 359, 370, 374, 394, 400, 418, 438, 455, 467, 475, 486, 505, 532, 532, 555, 567, 587, 623, 638, 665], "ζ = 1/2": [92, 95, 119, 121, 133, 141, 152, 171, 189, 198, 222, 233, 243, 251, 276, 290, 299, 328, 341, 343, 354, 356, 366, 372, 378, 392, 406, 415, 446, 452, 458, 484, 491, 523, 534, 538, 540, 552, 595, 611, 645, 663]}}, "density_of_states": {"bin_width_cm-1": 40, "percent_of_modes": [0, 1, 4, 11, 9, 5, 5, 5, 12, 9, 7, 5, 7, 9, 3, 6, 2]}, "mean_frequency_cm-1": 352, "mean_frequency_by_element_cm-1": {"Zn": 184, "Fe": 241, "V": 288, "O": 443}, "debye_temperature_of_the_mean_frequency_K": 675, "widest_gap_cm-1": 0, "zero_point_energy_meV_per_atom": 65.4, "vibrational_free_energy_meV_per_atom": {"50 K": 65, "100 K": 64, "200 K": 56, "298 K": 41, "600 K": -41, "1000 K": -206}, "vibrational_entropy_J_per_K_mol_atoms": {"50 K": 0.8, "100 K": 3.7, "200 K": 11.3, "298 K": 18.2, "600 K": 33.3, "1000 K": 45.5}, "isochoric_heat_capacity_J_per_K_mol_atoms": {"50 K": 2.1, "100 K": 7.0, "200 K": 15.1, "298 K": 19.3, "600 K": 23.3, "1000 K": 24.3}, "isochoric_specific_heat_at_298_K_J_per_g_K": 0.567, "mean_on_site_force_constant_N_per_m": {"Zn": 159, "Fe": 236, "V": 299, "O": 199}, "rms_displacement_along_one_axis_at_298_K_Å": {"Zn": 0.074, "Fe": 0.07, "V": 0.063, "O": 0.072}, "rms_displacement_along_one_axis_at_0_K_Å": {"Zn": 0.041, "Fe": 0.04, "V": 0.038, "O": 0.052}, "rms_displacement_by_axis_at_298_K_Å": {"Zn": {"a": 0.074, "b": 0.075, "c": 0.073}, "Fe": {"a": 0.076, "b": 0.068, "c": 0.071}, "V": {"a": 0.059, "b": 0.068, "c": 0.061}, "O": {"a": 0.072, "b": 0.071, "c": 0.071}}}, "structure": {"cell": {"a": 10.323, "b": 5.95, "c": 5.955, "beta": 124.81}, "sites": [["Zn", "4i", 0.3736, 0, 0.1227], ["Fe", "2a", 0, 0, 0], ["Fe", "4f", 0.25, 0.25, 0.5], ["V", "2c", 0, 0, 0.5], ["O", "4i", 0.238, 0, 0.2571], ["O", "4i", 0.2421, 0, 0.7215], ["O", "8j", 0.0087, 0.2288, 0.2628]], "relaxed_in": "r²SCAN+U (U = 2.5 eV on Fe and 1 eV on V)", "starting_structure": "a guess, made by putting other elements into another crystal's structure, and relaxing or resizing it with learned potentials"}, "ground_state": {"method": "r²SCAN+U", "program": "dft", "energy_above_hull_meV_per_atom": 0, "magnetic_order": "antiferromagnetic", "kind_of_order_is_decided_in_this_method": false}, "notes_on_the_results": {"notes": ["The optical frequencies at Γ are without the shift of the longitudinal modes, which takes none above the highest.", "The zone's boundary is listed only where a wave doubles the cell. The softest mode there has 60% of its kinetic energy on Fe, 22% on O and 19% on Zn, and moves the atoms mostly along b. Fe moves furthest.", "The spectrum has no gap wider than 6 cm⁻¹.", "The forces are those of its calculated antiferromagnetic order at 0 K.", "Its d or f orbitals are ordered, and how its modes split depends on which of their states the search found.", "The remaining notes are on the crystal's structure and ground state.", "The crystal's structure is within 0.1 Å of space group R-3m.", "The crystal's relaxation began in space group R-3m with 14 atoms in the primitive cell, and didn't keep that symmetry.", "The magnetic order is undecided, since the lowest states are too close to rank with confidence.", "The gap depends on the order: in r²SCAN+U and on the same k-points, another state, with a net moment of 13.0 μB per formula unit, has a gap that is 0.40 eV narrower."]}, "run_times": {"this_property": ["r²SCAN+U single point, 210 runs (spin-polarised): from 66 s (28 atoms, 192 k-points) to 5.0 min (56 atoms, 96 k-points) on 16 vCPUs (AMD EPYC), summing to 10 h.", "PBEsol+U single point, 2 runs (28 atoms, 32 k-points, spin-polarised): 23 to 25 s each on 4 vCPUs (AMD EPYC).", "PBEsol+U single point, 2 runs (28 atoms, spin-polarised): 21 s (147 k-points) and 37 s (192 k-points) on 16 vCPUs (AMD EPYC).", "PBEsol+U search for the lowest filling of the orbitals (28 atoms, 15 k-points, spin-polarised, light settings): 2.3 min on 4 vCPUs (AMD EPYC).", "PBEsol+U relaxation (28 atoms, 64 k-points, spin-polarised, 5 steps): 32 s on 16 vCPUs (AMD EPYC).", "PBEsol+U single point with band energies, 3 runs (28 atoms, 147 k-points, spin-polarised): from 26 s (bands at 11 k-points) to 80 s (bands at 150 k-points) on 16 vCPUs (AMD EPYC), summing to 2.4 min.", "PBEsol+U DFPT permittivity and Born charges with their ground state (28 atoms, 147 k-points, 256-point k-mesh for the field's response in a reduced basis, spin-polarised): 15 min on 32 vCPUs (AMD EPYC).", "phonopy, phonon spectrum and thermal properties from given force constants (14 atoms): 31 s on 4 vCPUs (Intel Xeon).", "phonopy, phonon density of states from given force constants (14 atoms): 15 s on 4 vCPUs (Intel Xeon).", "phonopy, phonon dispersion from given force constants (14 atoms): 1 s on 4 vCPUs (Intel Xeon).", "Together these used 176 vCPU-hours."]}}